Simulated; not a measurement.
{"material": "amorphous SiO₂/largely crystalline HfO₂ with an oxide layer of 75% Ce and 25% Sc", "family": "dipole layers between amorphous silica and largely crystalline hafnia", "design": {"dopant": "Ce", "codopant": "Sc", "share": 25}, "added_cations_1e14_per_cm2": {"Ce": 5.44, "Sc": 1.81}, "method": "Learned potentials made this structure. NEP89 quenched the two films, and PET-MAD relaxed them, and then, with every mass set to 25 u, melted the middle of the stack at 5000 K, held it at 3200 K for 4.5 ps, cooled it to 1400 K in 9 ps and then to 100 K, and relaxed it. r²SCAN at 500 eV (PAW, Γ point, dipole correction) then relaxed it for up to 12 steps, towards 0.12 eV/Å. Atoms tagged 0 stayed where the potentials put them, and those tagged 2 moved as one body. The undoped stacks' and crystalline oxides' values were calculated beforehand in the DFT code, with the same PAW files. A threshold shift is the vacuum step of a blank, which is the same stack with a layer of HfO₂, less this stack's.", "check_against_measurements": "This method missed its check: for six elements, differences between mean shifts were 0.32 V off, where 0.25 was allowed and predicting no change gives 0.44. That supports a large change's direction, and not its size. The other quantities are unchecked. No measured shift was compared for Ce. Measured with Sc alone, in other stacks: −0.05 V for a whole film of its oxide, with fixed charge taken out (Adachi et al., ECS Transactions 11(4), 157, 2007).", "limits": "There is no silicon channel, gate metal or fixed charge, and the layer was put at the interface by hand. The potentials have no explicit long-range electrostatics. PET-MAD's energies favour large dipoles more than r²SCAN's do, so it probably exaggerates differences between layers. The slab's free faces can set its gap. The melt's height is fixed by an assumed volume for each oxide, which the added thickness mostly repeats.", "note": "This is one small glass. Its step scatters from glass to glass by 0.6 to 1.2 V, depending on the layer, so only the mean of many is a prediction. A state's shares are as the DFT code divides it among the atoms, and another division would give other shares.", "zero_of_the_shifts": "The blank only adds HfO₂ to HfO₂, which should shift nothing, yet its vacuum step lies 0.26 ± 0.05 V from that of the stack with no layer, for an unknown cause. So the zero of these shifts is unsure by about that much, and those from the blank were mostly more negative than the measured ones.", "threshold_shift_of_all_cells_V": {"mean": -0.376, "standard_error": 0.057, "cells": 125, "mean_from_the_stack_with_no_layer": -0.111}, "r2SCAN": {"vacuum_step_hafnia_less_silica_eV": -0.791, "slab_gap_eV": 0.591, "highest_filled_state_shares": {"O": 0.95, "Si": 0.0, "Hf": 0.05, "Ce": 0.0, "Sc": 0.0}, "lowest_empty_state_shares": {"O": 0.03, "Si": 0.0, "Hf": 0.0, "Ce": 0.97, "Sc": 0.0}, "threshold_shift_V": -1.208, "largest_force_left_eV_per_angstrom": 0.076, "dopants": {"Ce": {"effective_coordination_number": 4.66, "oxygen_bond_angstrom": 2.24, "share_of_its_oxygens_on_Si": 0.26, "share_of_its_oxygens_on_Hf": 0.78}, "Sc": {"effective_coordination_number": 4.56, "oxygen_bond_angstrom": 2.041, "share_of_its_oxygens_on_Si": 0.22, "share_of_its_oxygens_on_Hf": 0.67}}, "Si_O_Si_bridges": 43, "oxygens_on_one_Si": 10, "O_O_bonds": 0}, "HSE06_on_that_structure": {"vacuum_step_hafnia_less_silica_eV": -0.786, "slab_gap_eV": 1.938}, "structure_from_the_learned_potentials": {"cell_angstrom": [10.5, 10.5, 29.0], "elements": "O O O O Si O O Si O O O Si O O Si O O Si O O O O O O O O O O Si O Si O Si O O Si O Si O O O O Si O Si O O Si O O Si Si Si O O Si O O O O O Si Si O Si Si O Si Si Si O O O O O O O O O O O Hf Hf O Hf Hf O O O O O O O O O O O O O Hf O Hf O Hf O O O Hf O O O O Hf O O O O O Hf O Hf O Hf Hf Hf Hf Hf Hf Hf Hf O O O Hf Hf O O Hf O O O Hf O Hf O O O O O Ce Ce Ce Ce O Ce O O O O O O O Sc Ce O O Sc", "tags": "10111101010011110011001101001001100010001001010101010111000000010100100111211111222121211122212122222212121112221111221211211111212212222222111211111111111111111111111", "positions_angstrom": [[1.628, 2.013, 9.753], [8.316, 8.392, 5.332], [6.4, 3.411, 10.375], [0.603, 10.281, 12.359], [3.011, 2.188, 10.673], [7.587, 1.161, 16.283], [6.318, 6.711, 5.154], [5.061, 4.312, 10.632], [1.421, 1.264, 5.408], [10.052, 2.065, 17.684], [6.534, 1.057, 5.833], [5.37, 5.598, 5.846], [3.721, 9.679, 9.872], [4.633, 5.173, 9.352], [7.625, 10.405, 10.878], [8.025, 3.228, 12.463], [9.181, 1.003, 5.474], [1.27, 0.757, 8.705], [6.792, 9.286, 15.452], [6.055, 10.471, 10.497], [0.269, 9.429, 5.608], [5.67, 9.144, 5.64], [10.039, 8.213, 11.295], [3.198, 7.311, 9.11], [2.613, 5.385, 7.449], [7.534, 7.168, 11.73], [7.86, 4.992, 8.01], [8.038, 2.604, 7.191], [5.912, 6.878, 12.092], [3.978, 0.631, 5.609], [2.709, 4.539, 6.064], [9.183, 6.341, 9.727], [3.483, 8.21, 10.434], [3.137, 3.019, 6.362], [5.168, 0.045, 7.906], [8.206, 8.943, 8.233], [0.914, 9.982, 9.677], [0.126, 0.5, 5.991], [1.202, 4.577, 5.472], [2.591, 0.856, 7.778], [3.64, 3.658, 11.074], [9.595, 8.329, 7.654], [6.825, 8.054, 5.915], [4.818, 7.688, 11.218], [2.78, 1.459, 6.277], [4.246, 1.689, 9.73], [8.992, 4.563, 5.67], [9.149, 6.876, 11.236], [10.44, 6.802, 5.68], [8.507, 9.587, 17.576], [10.389, 5.257, 6.153], [0.798, 9.241, 11.166], [3.793, 6.082, 8.289], [8.213, 1.397, 10.524], [9.079, 3.755, 9.955], [7.213, 10.159, 16.797], [3.939, 5.173, 5.177], [8.042, 10.459, 7.667], [7.034, 8.044, 7.544], [0.086, 0.824, 7.604], [4.993, 6.322, 7.246], [9.786, 8.22, 6.039], [7.77, 4.099, 6.66], [8.151, 9.217, 9.831], [9.235, 4.966, 8.879], [4.851, 0.234, 9.47], [6.305, 4.276, 6.002], [5.329, 0.082, 6.283], [7.924, 2.973, 10.841], [7.97, 1.132, 6.555], [10.423, 5.112, 7.787], [2.147, 8.295, 11.332], [8.872, 4.89, 18.2], [7.054, 10.183, 19.936], [5.695, 7.016, 23.792], [8.016, 5.618, 14.22], [9.538, 3.57, 20.253], [4.497, 3.08, 20.163], [2.828, 6.949, 16.42], [9.998, 8.311, 14.629], [8.457, 1.764, 22.03], [1.737, 8.761, 23.418], [4.324, 0.012, 22.319], [1.655, 9.552, 16.664], [9.571, 3.514, 22.319], [8.234, 3.013, 17.231], [5.736, 5.259, 21.836], [8.555, 7.107, 16.426], [7.311, 2.35, 18.813], [1.398, 3.629, 19.627], [8.137, 7.01, 23.844], [2.885, 0.012, 23.843], [3.208, 5.263, 22.031], [8.668, 3.262, 15.13], [0.444, 7.014, 23.79], [1.019, 5.795, 17.819], [5.695, 3.512, 23.794], [0.487, 8.76, 21.833], [2.885, 3.512, 23.846], [1.737, 5.262, 23.418], [8.136, 0.011, 23.842], [6.989, 8.761, 23.42], [3.648, 8.619, 18.398], [1.738, 1.76, 23.418], [4.588, 7.029, 20.155], [0.486, 5.263, 21.832], [0.121, 8.639, 18.589], [8.71, 8.937, 19.478], [6.772, 4.453, 16.676], [3.208, 1.763, 22.03], [8.459, 8.761, 22.029], [8.457, 5.263, 22.028], [1.199, 1.004, 16.599], [4.373, 10.464, 20.203], [10.406, 0.8, 15.083], [4.573, 1.868, 17.81], [8.136, 3.514, 23.846], [5.735, 1.754, 21.836], [5.511, 8.816, 19.602], [0.485, 1.753, 21.834], [3.266, 6.598, 18.703], [9.511, 7.003, 20.197], [6.988, 1.76, 23.42], [9.766, 4.486, 13.757], [7.386, 6.169, 17.632], [10.491, 5.318, 19.557], [3.08, 2.935, 18.779], [0.072, 1.971, 19.654], [4.322, 3.513, 22.322], [5.76, 1.508, 19.612], [2.885, 7.012, 23.844], [5.736, 8.76, 21.836], [7.152, 7.618, 19.098], [9.574, 0.013, 22.317], [6.988, 5.262, 23.42], [3.208, 8.762, 22.029], [0.445, 3.514, 23.788], [4.323, 7.014, 22.319], [5.695, 0.013, 23.792], [0.444, 0.012, 23.79], [9.89, 0.056, 20.199], [2.269, 4.912, 16.206], [9.768, 5.815, 12.265], [9.574, 7.013, 22.317], [3.936, 4.272, 15.223], [5.456, 6.997, 17.089], [0.71, 5.154, 14.973], [5.818, 7.173, 13.685], [0.029, 2.681, 13.248], [1.73, 9.276, 19.774], [8.663, 1.391, 13.979], [8.037, 7.868, 14.236], [4.435, 8.493, 16.256], [3.527, 4.746, 18.026], [6.227, 4.407, 14.434], [5.568, 5.277, 11.898], [1.844, 7.112, 19.937], [2.169, 2.912, 16.8], [2.682, 1.077, 15.119], [2.831, 1.464, 12.072], [5.814, 9.893, 17.657], [7.911, 10.174, 12.472], [4.136, 2.314, 15.803], [0.315, 7.824, 16.518], [1.782, 1.067, 18.815], [5.795, 2.459, 14.588], [1.446, 1.2, 13.391]]}, "structure_after_r2SCAN": {"cell_angstrom": [10.5, 10.5, 29.0], "elements": "O O O O Si O O Si O O O Si O O Si O O Si O O O O O O O O O O Si O Si O Si O O Si O Si O O O O Si O Si O O Si O O Si Si Si O O Si O O O O O Si Si O Si Si O Si Si Si O O O O O O O O O O O Hf Hf O Hf Hf O O O O O O O O O O O O O Hf O Hf O Hf O O O Hf O O O O Hf O O O O O Hf O Hf O Hf Hf Hf Hf Hf Hf Hf Hf O O O Hf Hf O O Hf O O O Hf O Hf O O O O O Ce Ce Ce Ce O Ce O O O O O O O Sc Ce O O Sc", "tags": "10111101010011110011001101001001100010001001010101010111000000010100100111211111222121211122212122222212121112221111221211211111212212222222111211111111111111111111111", "positions_angstrom": [[1.62, 2.001, 9.762], [8.316, 8.392, 5.332], [6.389, 3.401, 10.345], [0.491, 10.322, 12.205], [3.034, 2.173, 10.628], [7.702, 1.014, 15.997], [6.318, 6.711, 5.154], [5.045, 4.298, 10.612], [1.421, 1.264, 5.408], [10.171, 1.806, 17.368], [6.534, 1.057, 5.833], [5.37, 5.598, 5.846], [3.697, 9.72, 9.867], [4.604, 5.158, 9.347], [7.595, 10.391, 10.841], [8.028, 3.272, 12.405], [9.181, 1.003, 5.474], [1.27, 0.757, 8.705], [6.915, 9.213, 15.123], [6.033, 10.518, 10.483], [0.269, 9.429, 5.608], [5.67, 9.144, 5.64], [10.011, 8.207, 11.225], [3.184, 7.328, 9.078], [2.613, 5.385, 7.449], [7.496, 7.146, 11.641], [7.86, 4.992, 8.01], [8.038, 2.604, 7.191], [5.881, 6.889, 12.026], [3.978, 0.631, 5.609], [2.709, 4.539, 6.064], [9.161, 6.357, 9.673], [3.456, 8.238, 10.391], [3.137, 3.019, 6.362], [5.168, 0.045, 7.906], [8.206, 8.943, 8.233], [0.918, 9.94, 9.605], [0.126, 0.5, 5.991], [1.202, 4.577, 5.472], [2.591, 0.856, 7.778], [3.638, 3.638, 11.089], [9.595, 8.329, 7.654], [6.825, 8.054, 5.915], [4.796, 7.697, 11.148], [2.78, 1.459, 6.277], [4.254, 1.742, 9.638], [8.992, 4.563, 5.67], [9.115, 6.885, 11.168], [10.44, 6.802, 5.68], [8.593, 9.428, 17.262], [10.389, 5.257, 6.153], [0.764, 9.228, 11.087], [3.793, 6.082, 8.289], [8.218, 1.389, 10.575], [9.085, 3.745, 9.939], [7.309, 10.017, 16.506], [3.939, 5.173, 5.177], [8.042, 10.459, 7.667], [7.034, 8.044, 7.544], [0.086, 0.824, 7.604], [4.993, 6.322, 7.246], [9.786, 8.22, 6.039], [7.77, 4.099, 6.66], [8.122, 9.208, 9.822], [9.235, 4.966, 8.879], [4.832, 0.264, 9.448], [6.305, 4.276, 6.002], [5.329, 0.082, 6.283], [7.913, 2.978, 10.801], [7.97, 1.132, 6.555], [10.423, 5.112, 7.787], [2.127, 8.312, 11.309], [9.089, 4.664, 17.812], [7.14, 9.911, 19.591], [5.767, 6.741, 23.403], [8.006, 5.514, 14.134], [9.652, 3.311, 19.854], [4.595, 2.812, 19.781], [3.042, 6.66, 16.0], [10.124, 8.191, 14.339], [8.53, 1.49, 21.64], [1.81, 8.487, 23.029], [4.396, -0.262, 21.93], [1.758, 9.292, 16.301], [9.643, 3.24, 21.93], [8.375, 2.806, 17.013], [5.808, 4.984, 21.447], [8.824, 6.955, 16.203], [7.413, 2.087, 18.536], [1.536, 3.375, 19.264], [8.209, 6.736, 23.455], [2.957, -0.263, 23.453], [3.281, 4.988, 21.641], [8.773, 3.136, 14.931], [0.516, 6.74, 23.401], [1.259, 5.573, 17.499], [5.767, 3.237, 23.404], [0.559, 8.486, 21.444], [2.958, 3.237, 23.457], [1.809, 4.987, 23.029], [8.208, -0.263, 23.453], [7.062, 8.486, 23.03], [3.824, 8.278, 17.941], [1.81, 1.485, 23.029], [4.661, 6.755, 19.763], [0.558, 4.988, 21.443], [0.25, 8.389, 18.202], [8.817, 8.684, 19.11], [6.868, 4.204, 16.47], [3.28, 1.489, 21.64], [8.532, 8.487, 21.64], [8.529, 4.988, 21.639], [1.304, 0.754, 16.318], [4.423, 10.175, 19.804], [10.488, 0.708, 14.82], [4.665, 1.613, 17.411], [8.208, 3.239, 23.456], [5.808, 1.479, 21.447], [5.596, 8.543, 19.248], [0.557, 1.479, 21.445], [3.337, 6.33, 18.316], [9.61, 6.734, 19.791], [7.06, 1.486, 23.031], [9.797, 4.389, 13.598], [7.589, 5.944, 17.308], [10.656, 5.062, 19.225], [3.212, 2.695, 18.398], [0.21, 1.717, 19.322], [4.395, 3.239, 21.933], [5.852, 1.218, 19.26], [2.958, 6.737, 23.454], [5.808, 8.485, 21.446], [7.238, 7.361, 18.721], [9.646, -0.262, 21.928], [7.06, 4.987, 23.031], [3.28, 8.488, 21.64], [0.517, 3.239, 23.399], [4.395, 6.739, 21.93], [5.768, -0.261, 23.402], [0.516, -0.262, 23.401], [10.01, -0.218, 19.81], [2.415, 4.647, 15.847], [9.726, 5.844, 12.213], [9.646, 6.738, 21.928], [4.035, 3.986, 14.832], [5.811, 6.759, 16.46], [0.776, 5.09, 14.754], [5.775, 7.235, 13.594], [0.093, 2.659, 13.013], [1.814, 9.016, 19.423], [8.692, 1.268, 13.772], [8.161, 7.714, 14.082], [4.648, 8.216, 15.78], [3.694, 4.488, 17.618], [6.301, 4.187, 14.259], [5.554, 5.284, 11.855], [1.938, 6.876, 19.581], [2.248, 2.678, 16.43], [2.768, 0.804, 14.828], [2.952, 1.338, 11.969], [5.91, 9.698, 17.327], [7.886, 10.075, 12.405], [4.24, 2.013, 15.437], [0.562, 7.518, 16.125], [1.902, 0.798, 18.459], [5.95, 2.2, 14.298], [1.468, 1.159, 13.205]]}, "run_times": ["melt and quench of 2 cells with the learned potential PET-MAD, 64 runs (167 atoms): 2,553 to 7,236 s each on 4 vCPUs (AMD EPYC, Intel Xeon).", "r²SCAN relaxation, 128 runs (167 atoms): 514 to 8,829 s each on 16 vCPUs (AMD EPYC, Intel Xeon).", "HSE06 single point, 4 runs (167 atoms): 463 to 1,348 s each on 16 vCPUs (AMD EPYC, Intel Xeon)."]}